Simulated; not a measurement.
{"formula": "Ba2MgAs2", "space_group": "Cmc2_1", "property": "phonon spectrum", "method": {"name": "harmonic phonons by finite displacements in r²SCAN+rVV10", "program": "The DFT code for the forces and phonopy 4.13 for the interpolation, with our own scripts for the force constants and sums", "known_error": "In our tests of r²SCAN on insulators without moments, the highest optical frequency at Γ, without any longitudinal shift, was typically 1.3% from the measured one (91 crystals) and the entropy at 298 K 1.2% (62), with nine in ten within about 6 and 4%, but one soft polar mode was 30% too low."}, "notes": ["The force constants are from frozen waves at 6 distinct wavevectors, on a superlattice that is at least 9 Å across.", "The LO–TO splitting is from Born charges and ε∞ found by perturbation theory with r²SCAN.", "The optical frequencies at Γ are without the shift of the longitudinal modes.", "On a superlattice under 10 Å across the displacements may be off by 5% or more, since it has few of the long waves on which they rest.", "The sums over the modes are given whether or not the crystal survives to each temperature, and leave out anharmonicity and thermal expansion.", "An instability between the calculated wavevectors could be missed, as could a weak one to a uniform strain.", "The Debye temperature is that of a Debye spectrum with the same mean frequency, and can lie far from the usual one, which rests on the sound waves.", "The dispersion's lines are in the reciprocal axes of the conventional cell, and run from Γ up to the wave that doubles the primitive cell. A point with * is interpolated, which is least sure for the lowest branches, and can make a real mode imaginary. At ζ = 0 the longitudinal modes have their shift for that direction. On a superlattice under 10 Å across, a low mode with * can be off by half or more, as one was in our test of HfVGe.", "Wavevectors q are in the reciprocal axes of the conventional cell. After ≡ comes the shortest equivalent one.", "The remaining notes are on the crystal's structure and ground state.", "The gap in r²SCAN+rVV10 is typically 20 to 30% too narrow, by our tests."], "values": {"has_imaginary_modes": false, "highest_frequency_cm-1": 277, "optical_frequencies_at_gamma_cm-1": [60, 60, 64, 68, 78, 81, 82, 99, 106, 108, 113, 115, 118, 123, 128, 129, 131, 142, 149, 151, 155, 171, 201, 245, 254, 254, 255], "highest_longitudinal_frequency_at_gamma_cm-1": 277, "frequencies_at_zone_boundary_cm-1": {"q = (1, 0, 0) ≡ (0, 1, 0)": [34, 40, 46, 48, 59, 62, 71, 73, 76, 83, 94, 105, 110, 112, 120, 120, 123, 130, 131, 138, 140, 151, 157, 163, 171, 202, 254, 254, 256, 256], "q = (1, 0, 1/2) ≡ (0, 1, 1/2)": [35, 35, 51, 51, 63, 63, 68, 68, 81, 81, 100, 100, 111, 111, 119, 119, 127, 127, 128, 128, 147, 147, 153, 153, 199, 199, 254, 254, 254, 254], "q = (0, 0, 1/2)": [35, 35, 46, 46, 55, 55, 70, 70, 80, 80, 101, 101, 111, 111, 115, 115, 127, 127, 131, 131, 146, 146, 156, 156, 203, 203, 253, 253, 254, 254], "q = (1/2, 1/2, 1/2)": [45, 45, 71, 71, 76, 76, 82, 82, 88, 88, 96, 96, 118, 118, 125, 125, 130, 130, 144, 144, 152, 152, 158, 158, 188, 188, 233, 233, 265, 265], "q = (1/2, 1/2, 0)": [59, 64, 64, 66, 76, 76, 82, 84, 84, 93, 97, 101, 115, 115, 121, 123, 126, 136, 141, 149, 150, 152, 154, 159, 179, 198, 224, 238, 261, 268]}, "dispersion_cm-1": {"(ζ, 0, 0)": {"ζ = 0": [0, 0, 0, 60, 60, 64, 68, 78, 81, 82, 99, 106, 107, 113, 118, 118, 123, 128, 131, 142, 149, 151, 155, 156, 171, 201, 245, 254, 255, 277], "ζ = 1/2*": [59, 63, 64, 66, 76, 78, 79, 83, 86, 92, 97, 102, 115, 115, 120, 124, 125, 136, 141, 147, 151, 152, 155, 158, 179, 199, 224, 238, 261, 268], "ζ = 1": [34, 40, 46, 48, 59, 62, 71, 73, 76, 83, 94, 105, 110, 112, 120, 120, 123, 130, 131, 138, 140, 151, 157, 163, 171, 202, 254, 254, 256, 256]}, "(0, ζ, 0)": {"ζ = 0": [0, 0, 0, 60, 60, 64, 68, 78, 81, 82, 99, 107, 112, 115, 118, 123, 128, 129, 130, 131, 143, 151, 153, 163, 171, 204, 254, 254, 255, 258], "ζ = 1/2*": [20, 23, 34, 56, 58, 61, 70, 76, 82, 85, 92, 109, 109, 114, 118, 123, 123, 129, 130, 135, 143, 151, 155, 163, 171, 203, 254, 255, 255, 257], "ζ = 1": [34, 40, 46, 48, 59, 62, 71, 73, 76, 83, 94, 105, 110, 112, 120, 120, 123, 130, 131, 138, 140, 151, 157, 163, 171, 202, 254, 254, 256, 256]}, "(0, 0, ζ)": {"ζ = 0": [0, 0, 0, 60, 61, 64, 68, 78, 81, 82, 99, 106, 107, 113, 115, 122, 123, 129, 130, 139, 142, 149, 152, 155, 201, 203, 245, 254, 255, 258], "ζ = 1/4*": [20, 26, 33, 54, 57, 60, 65, 71, 78, 92, 99, 105, 109, 112, 114, 119, 124, 129, 130, 137, 141, 149, 154, 155, 202, 203, 248, 254, 255, 257], "ζ = 1/2": [35, 35, 46, 46, 55, 55, 70, 70, 80, 80, 101, 101, 111, 111, 115, 115, 127, 127, 131, 131, 146, 146, 156, 156, 203, 203, 253, 253, 254, 254]}}, "density_of_states": {"bin_width_cm-1": 20, "percent_of_modes": [0, 2, 8, 15, 13, 10, 16, 16, 1, 5, 1, 3, 5, 5]}, "mean_frequency_cm-1": 129, "mean_frequency_by_element_cm-1": {"Ba": 86, "Mg": 215, "As": 129}, "debye_temperature_of_the_mean_frequency_K": 247, "widest_gap_cm-1": 20, "branch_groups": [{"branches": 24, "range_cm-1": [0, 163], "kinetic_energy_percent": {"Ba": 49, "As": 47}}, {"branches": 2, "range_cm-1": [171, 204], "kinetic_energy_percent": {"Mg": 79, "As": 15}}, {"branches": 4, "range_cm-1": [224, 277], "kinetic_energy_percent": {"Mg": 88}}], "zero_point_energy_meV_per_atom": 24.0, "vibrational_free_energy_meV_per_atom": {"50 K": 23, "100 K": 17, "200 K": -8, "298 K": -44, "600 K": -200, "1000 K": -466}, "vibrational_entropy_J_per_K_mol_atoms": {"50 K": 6.0, "100 K": 16.3, "200 K": 30.9, "298 K": 40.3, "600 K": 57.4, "1000 K": 70.0}, "isochoric_heat_capacity_J_per_K_mol_atoms": {"50 K": 10.7, "100 K": 18.6, "200 K": 22.9, "298 K": 24.0, "600 K": 24.7, "1000 K": 24.9}, "isochoric_specific_heat_at_298_K_J_per_g_K": 0.267, "mean_on_site_force_constant_N_per_m": {"Ba": 69, "Mg": 70, "As": 80}, "rms_displacement_along_one_axis_at_298_K_Å": {"Ba": 0.108, "Mg": 0.111, "As": 0.101}, "rms_displacement_along_one_axis_at_0_K_Å": {"Ba": 0.041, "Mg": 0.061, "As": 0.045}, "rms_displacement_by_axis_at_298_K_Å": {"Ba": {"a": 0.103, "b": 0.111, "c": 0.11}, "Mg": {"a": 0.098, "b": 0.112, "c": 0.12}, "As": {"a": 0.093, "b": 0.104, "c": 0.106}}}, "structure": {"cell": {"a": 4.58, "b": 17.3, "c": 8.138}, "sites": [["Ba", "4a", 0, 0.0422, 0], ["Ba", "4a", 0, 0.2037, 0.3275], ["Mg", "4a", 0, 0.4072, 0.1411], ["As", "4a", 0, 0.168, 0.7135], ["As", "4a", 0, 0.4437, 0.8031]], "relaxed_in": "r²SCAN+rVV10", "starting_structure": "a calculated one from the Open Quantum Materials Database"}, "ground_state": {"method": "r²SCAN+rVV10", "program": "dft", "energy_above_hull_meV_per_atom": 0, "magnetic_order": "none"}, "notes_on_the_results": {"notes": ["The zone's boundary is listed only where a wave doubles the cell. The softest mode there has 60% of its kinetic energy on Ba and 34% on As, and moves the atoms mostly along c."]}, "run_times": {"this_property": ["r²SCAN+rVV10 single point (10 atoms, 80 k-points): 29 s on 4 vCPUs (AMD EPYC).", "r²SCAN+rVV10 single point, 80 runs: from 8 s (10 atoms, 80 k-points) to 31 s (20 atoms, 40 k-points) on 16 vCPUs (AMD EPYC), summing to 22 min.", "r²SCAN DFPT permittivity and Born charges with their ground state (10 atoms, 80 k-points, further k-points of its own for the field's response): 56 s on 16 vCPUs (AMD EPYC).", "phonopy, phonon spectrum and thermal properties from given force constants (10 atoms): 2 s on 4 vCPUs (AMD EPYC).", "phonopy, phonon density of states from given force constants (10 atoms): 2 s on 4 vCPUs (AMD EPYC).", "phonopy, phonon dispersion from given force constants (10 atoms): 1 s on 4 vCPUs (AMD EPYC).", "Together these used 6.2 vCPU-hours."]}}